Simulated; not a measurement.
{"formula": "Sr2NiIr3Sn4", "space_group": "P-4m2", "property": "plasma frequency and Fermi velocity", "method": {"name": "r²SCAN", "program": "The DFT code and BoltzTraP2 26.3.1", "known_error": "In our tests on 28 metals, its plasma frequencies missed the measured ones by 13% in the median and were mostly too high, most of all in the magnets Fe and FeSn, at 1.7 and 2.6 times the measured."}, "notes": ["BoltzTraP2 interpolated the bands from 228 irreducible k-points. The sums over the Fermi surface are at 300 K, without spin–orbit coupling. The plasma frequency is Drude's, unscreened. All electrons are taken to have one mean free path λ, which isn't calculated. Correlations that make electrons heavier are left out."], "structure": {"cell": {"a": 4.562, "c": 10.635}, "sites": [["Sr", "2g", 0, 0.5, 0.2429], ["Ni", "1a", 0, 0, 0], ["Ir", "1b", 0.5, 0.5, 0], ["Ir", "2g", 0, 0.5, 0.6312], ["Sn", "1c", 0.5, 0.5, 0.5], ["Sn", "1d", 0, 0, 0.5], ["Sn", "2g", 0, 0.5, 0.8798]], "relaxed_in": "r²SCAN", "starting_structure": "a calculated one from the Alexandria database"}, "values": {"plasma_frequency_eV": 3.63, "rms_fermi_velocity_1e5_m_per_s": 3.99, "resistivity_times_mean_free_path_1e-16_ohm_m2": 16.4, "lowest_plasma_frequency_eV": 2.0, "highest_plasma_frequency_eV": 4.21, "resistivity_times_mean_free_path_along_best_axis_1e-16_ohm_m2": 12.3, "resistivity_times_mean_free_path_along_worst_axis_1e-16_ohm_m2": 48.6}, "ground_state": {"method": "r²SCAN", "program": "dft", "energy_above_hull_meV_per_atom": 30, "magnetic_order": "none"}, "notes_on_the_results": {"notes": ["The plasma frequency is 4.21 eV in the ab plane and 2.00 along c, with a root mean square of 3.63. On their own k-mesh, these sums have 0.70 states per eV and atom at the Fermi level.", "The resistivity times λ is 12.3 × 10⁻¹⁶ Ω m² in the ab plane and 48.6 along c, with a harmonic mean of 16.4."]}, "run_times": {"this_property": ["r²SCAN single point with band energies (10 atoms, 196 k-points, bands at 40 k-points): 29 s on 4 vCPUs (AMD EPYC).", "r²SCAN single point with band energies, 4 runs (10 atoms, 196 k-points): from 16 s (bands at 105 k-points) to 37 s (bands at 320 k-points) on 16 vCPUs (AMD EPYC), summing to 1.8 min.", "BoltzTraP2, band interpolation and Boltzmann transport, 3 runs (10 atoms, 9 bands): from 4 s (40 irreducible k-points) to 5 s (228 irreducible k-points) on 4 vCPUs (AMD EPYC), summing to 14 s.", "Together these used 31 vCPU-minutes."]}}